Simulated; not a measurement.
{"formula": "Rh5Zn2SnB2", "space_group": "P4/mbm", "property": "plasma frequency and Fermi velocity", "method": {"name": "r²SCAN", "program": "The DFT code and BoltzTraP2 26.3.1", "known_error": "In our tests on 28 metals, its plasma frequencies missed the measured ones by 13% in the median and were mostly too high, most of all in the magnets Fe and FeSn, at 1.7 and 2.6 times the measured."}, "notes": ["BoltzTraP2 interpolated the bands from 1380 irreducible k-points. The sums over the Fermi surface are at 300 K, without spin–orbit coupling. The plasma frequency is Drude's, unscreened. All electrons are taken to have one mean free path λ, which isn't calculated. Correlations that make electrons heavier are left out."], "structure": {"cell": {"a": 9.48, "c": 2.918}, "sites": [["Rh", "2c", 0, 0.5, 0.5], ["Rh", "8j", 0.0765, 0.2199, 0.5], ["Zn", "4g", 0.1754, 0.6754, 0], ["Sn", "2a", 0, 0, 0], ["B", "4g", 0.3772, 0.8772, 0]], "relaxed_in": "r²SCAN", "starting_structure": "a calculated one from the Alexandria database"}, "values": {"plasma_frequency_eV": 2.74, "rms_fermi_velocity_1e5_m_per_s": 4.0, "resistivity_times_mean_free_path_1e-16_ohm_m2": 30.5, "lowest_plasma_frequency_eV": 2.34, "highest_plasma_frequency_eV": 3.41, "resistivity_times_mean_free_path_along_best_axis_1e-16_ohm_m2": 21.3, "resistivity_times_mean_free_path_along_worst_axis_1e-16_ohm_m2": 38.8}, "ground_state": {"method": "r²SCAN", "program": "dft", "energy_above_hull_meV_per_atom": 93, "magnetic_order": "none"}, "notes_on_the_results": {"notes": ["The plasma frequency is 2.34 eV in the ab plane and 3.41 along c, with a root mean square of 2.74. On their own k-mesh, these sums have 0.24 states per eV and atom at the Fermi level.", "The resistivity times λ is 38.8 × 10⁻¹⁶ Ω m² in the ab plane and 21.3 along c, with a harmonic mean of 30.5."]}, "run_times": {"this_property": ["r²SCAN single point with band energies, 10 runs (20 atoms, 162 k-points): from 21 s (bands at 45 k-points) to 79 s (bands at 320 k-points) on 16 vCPUs (Intel Xeon), summing to 8.8 min.", "BoltzTraP2, band interpolation and Boltzmann transport, 5 runs (20 atoms): from 3 s (10 bands, 45 irreducible k-points) to 15 s (11 bands, 1,380 irreducible k-points) on 4 vCPUs (AMD EPYC), summing to 31 s.", "Together these used 2.4 vCPU-hours."]}}